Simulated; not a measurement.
{"formula": "Pt6AuZn", "space_group": "P4/mmm", "property": "Mössbauer parameters", "of": {"nucleus": "197Au"}, "method": {"name": "r²SCAN", "program": "dft", "known_error": "Those of linear gold(I) were 11 to 38% too small, and those of square-planar gold(III) up to 1.9 mm/s off, most of all where the measured one is near zero."}, "notes": ["Spin–orbit coupling is left out, which can move the gradients at and beside Pt and Au. In our tests it moved some heavy elements' by next to nothing, and Bi's in Bi₂Se₃ by over half."], "structure": {"cell": {"a": 3.931, "c": 7.911}, "sites": [["Pt", "1a", 0, 0, 0], ["Pt", "1b", 0, 0, 0.5], ["Pt", "4i", 0, 0.5, 0.2594], ["Au", "1c", 0.5, 0.5, 0], ["Zn", "1d", 0.5, 0.5, 0.5]], "relaxed_in": "r²SCAN", "starting_structure": "a calculated one from the Alexandria database"}, "values": {"sites": {"Au": {"isomer_shift_mm_per_s": null, "quadrupole_splitting_mm_per_s": 0.11, "Vzz_1e21_V_per_m2": 1.02, "asymmetry": 0, "Vzz_axis": "along c"}}}, "ground_state": {"method": "r²SCAN", "program": "dft", "energy_above_hull_meV_per_atom": 44, "magnetic_order": "none"}, "notes_on_the_results": {"notes": ["The parameters are for atoms at rest. Velocities are for the γ ray of 77.3 keV. The splitting has the sign of eQVzz, for the ground level's tabulated quadrupole moment Q of +547 mb (Stone, IAEA, INDC(NDS)-0833, 2021).", "At Au the isomer shift comes out as −0.34 mm/s.", "By Löwdin's projections in the DFT code, Au's d orbitals hold 9.67 electrons, and dxy + dx²−y² − (dxz + dyz)/2 − dz² is −0.02, with z along the axis of Vzz. These counts move charge from anions to cations, so they compare only between sites with like neighbours, and to about 0.03 electron. A positive imbalance makes Vzz more positive, but uneven p orbitals, which aren't counted, often outweigh it.", "The isomer shift is against a source in Pt, from the density at the nucleus by a straight line that is fitted to the measured shifts of 12 sites. It misses those by nearly a fifth of their range, so the shift isn't given as a value."]}, "run_times": {"this_property": ["r²SCAN single point with electric field gradients (8 atoms, 3,150 k-points): 1.9 min on 4 vCPUs (Intel Xeon).", "r²SCAN single point with electric field gradients on a coarser k-mesh as a check (8 atoms, 1,536 k-points): 25 s on 4 vCPUs (Intel Xeon).", "r²SCAN single point (8 atoms, 810 k-points): 24 s on 4 vCPUs (AMD EPYC).", "Together these used 11 vCPU-minutes."]}}